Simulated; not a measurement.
{"material": "amorphous Hf₅₁Ba₁₇Al₁₆Ta₁₆ oxide", "family": "amorphous high-κ oxides", "design": {"base": "Hf", "second": "Ba", "second_percent": 17, "third": "Al", "third_percent": 16, "fourth": "Ta", "fourth_percent": 16, "nitrogen": 0}, "nominal_atomic_percent": {"Al": 5.65, "Ba": 6.01, "Hf": 18.02, "O": 64.66, "Ta": 5.65}, "method": "One cell of this glass, which learned potentials quenched from the melt and DFT then relaxed. One cell's values scatter about the glass's. Springs kept the hot anions from pairing. So fast a quench leaves more disorder than a real glass has, and the composition may really crystallise or unmix. VASP then calculated the cells in r²SCAN+rVV10 at one k-point, without spin. A cell counts as relaxed if no force is over 0.15 eV/Å. A learned potential proposes how the ions follow a strain or a field, and directions in which it slides are pinned. That can leave one cell's modulus a fifth too high. The moduli are Voigt's averages, an upper bound. Neighbours are counted within 1.32 times the cation's usual distance to its three nearest anions, and their means are over the cations. The mean bond length averages each kind of bond's median. The formation energy is from the elements' crystals and molecules, whose runs had their own cutoff and k-meshes, with no correction. The electrons' responses are plain r²SCAN's. The spectrum is of independent electrons on a finer mesh, with the empty bands raised by HSE06's shift. Tauc's line is fitted where α is 30,000 to 200,000 per cm, and no gap is given where it ends well below the cells' lowest transitions. The index is at 633 nm, from ε∞ in a finite field, with that spectrum's dispersion.", "check_against_measurements": {"summary": "Against measurements on dense films and bulk glasses of oxides and oxynitrides, this method's mean error, and its root-mean-square error in a change, were: density 1% low and 5% (45 cases); Young's modulus 18% low and 21% (29 cases); index 1% high and 3% (34 cases); dielectric constant κ 3% low and 37% (76 cases); Tauc gap 13% low and 23% (31 cases, and 1 with no value). Over amorphous materials of all sorts, they were 1% high and 2% for 50 bond lengths, and 1% high and 13% for 53 coordination numbers. No formation energy or thermal conductivity was compared.", "properties": {"density": {"bar": "met", "least_change_taken_as_resolved": "12%"}, "Young's modulus": {"bar": "missed, with an error in a change of 21% (23% among films), against a bar of 11% and 64% for predicting no change", "least_change_taken_as_resolved": "26%"}, "refractive index": {"bar": "missed, with an error in a change of 4.1% among films, against a bar of 3.5% and 19% for predicting no change", "least_change_taken_as_resolved": "7%"}, "dielectric constant κ": {"bar": "missed, with an error in a change of 37% (45% among films), against a bar of 15% and 90% for predicting no change", "least_change_taken_as_resolved": "57%"}, "Tauc gap": {"bar": "missed, with an error in a change of 23%, against a bar of 9% and 39% for predicting no change", "least_change_taken_as_resolved": "26%"}, "mean bond length": {"bar": "missed, with an error in a change of 2.7% among films, against a bar of 2% and 22% for predicting no change", "least_change_taken_as_resolved": "4%"}, "mean coordination number": {"bar": "missed, with an error in a change of 13% (15% among films), against a bar of 10% and 69% for predicting no change", "least_change_taken_as_resolved": "17%"}}}, "atoms_in_the_cell": {"Al": 5, "Ba": 6, "Hf": 18, "O": 62, "Ta": 5}, "density_g_per_cm3": 7.63, "youngs_modulus_gpa": 123.138, "mean_coordination": 6.412, "mean_bond_length_angstrom": 2.246, "formation_energy_ev_per_atom": -3.495, "bulk_modulus_gpa": 105.78, "shear_modulus_gpa": 47.144, "failures": [], "structure_from_the_learned_potential": {"cubic_cell_side_angstrom": 11.01, "positions_angstrom": {"Al": [[3.148, 7.459, 4.004], [6.883, 8.586, 7.522], [7.775, 6.748, 5.035], [4.571, 0.227, 7.983], [1.366, 10.093, 3.097]], "Ba": [[10.325, 7.799, 9.228], [2.719, 9.873, 10.865], [4.969, 2.775, 10.349], [6.892, 10.507, 10.674], [7.683, 1.42, 6.969], [10.804, 3.818, 2.305]], "Hf": [[5.452, 7.232, 10.203], [10.051, 3.559, 9.481], [9.919, 4.335, 6.358], [0.442, 1.391, 5.022], [3.237, 1.867, 2.48], [6.393, 0.796, 3.206], [9.527, 10.625, 1.88], [2.225, 5.204, 10.804], [8.818, 7.155, 2.346], [0.843, 7.419, 1.61], [4.029, 5.094, 2.267], [9.204, 9.903, 5.363], [5.945, 8.331, 2.434], [4.087, 10.352, 5.27], [3.593, 8.013, 7.504], [2.027, 2.545, 8.259], [1.143, 10.135, 7.004], [6.586, 5.312, 7.805]], "O": [[8.297, 9.486, 7.057], [3.333, 1.175, 8.952], [3.04, 3.489, 1.165], [7.789, 11.008, 4.579], [5.462, 9.916, 3.591], [7.104, 6.95, 6.627], [3.578, 5.669, 4.393], [9.947, 2.651, 5.283], [5.272, 8.784, 0.628], [0.571, 4.855, 5.178], [10.353, 0.149, 6.395], [4.161, 5.87, 0.224], [2.733, 6.1, 7.213], [6.542, 5.211, 9.837], [2.868, 4.039, 9.307], [8.904, 5.439, 5.018], [1.515, 1.298, 6.728], [5.977, 0.778, 8.853], [1.654, 8.39, 7.846], [7.041, 8.123, 9.213], [5.867, 4.236, 1.55], [8.074, 9.075, 2.153], [0.644, 2.117, 9.7], [0.019, 8.82, 5.772], [10.379, 6.396, 6.924], [0.232, 4.65, 10.649], [1.51, 2.305, 3.622], [2.001, 5.666, 1.925], [7.894, 0.803, 1.903], [5.448, 9.524, 7.089], [9.991, 7.228, 0.764], [8.57, 4.274, 7.945], [0.259, 9.411, 1.737], [5.811, 3.857, 6.687], [2.171, 8.471, 2.901], [5.053, 6.521, 8.176], [0.515, 10.448, 9.004], [3.098, 3.433, 6.285], [10.677, 6.683, 3.186], [4.387, 7.116, 2.688], [10.589, 1.117, 0.91], [1.591, 7.179, 10.76], [1.67, 7.039, 5.001], [8.535, 3.733, 10.855], [7.038, 6.861, 0.862], [0.254, 3.774, 7.797], [9.156, 1.601, 9.242], [6.506, 2.387, 4.516], [4.129, 8.53, 9.354], [2.026, 10.491, 4.826], [3.913, 8.325, 5.341], [2.341, 0.161, 2.074], [9.413, 10.132, 10.812], [4.189, 3.475, 3.63], [10.652, 10.894, 3.688], [4.24, 1.094, 4.148], [5.066, 1.247, 1.638], [4.862, 1.105, 6.422], [9.028, 7.962, 4.582], [8.567, 5.14, 2.131], [6.942, 6.932, 3.546], [3.21, 10.233, 7.187]], "Ta": [[4.837, 2.741, 5.313], [2.383, 5.142, 5.739], [7.352, 4.936, 0.712], [10.804, 6.998, 5.199], [10.448, 0.571, 10.095]]}}, "structure_relaxed_by_dft": {"cubic_cell_side_angstrom": 10.971, "positions_angstrom": {"Al": [[3.14, 7.426, 3.996], [6.871, 8.56, 7.51], [7.734, 6.723, 5.025], [4.568, 0.193, 7.95], [1.347, 10.052, 3.081]], "Ba": [[10.302, 7.77, 9.208], [2.703, 9.845, 10.811], [4.97, 2.768, 10.296], [6.867, 10.471, 10.623], [7.66, 1.418, 6.926], [10.737, 3.776, 2.287]], "Hf": [[5.434, 7.211, 10.173], [10.014, 3.552, 9.436], [9.884, 4.296, 6.325], [0.462, 1.372, 5.0], [3.218, 1.867, 2.444], [6.375, 0.816, 3.187], [9.478, 10.595, 1.878], [2.232, 5.172, 10.764], [8.787, 7.119, 2.348], [0.843, 7.384, 1.607], [4.018, 5.083, 2.276], [9.179, 9.869, 5.337], [5.926, 8.316, 2.433], [4.07, 10.322, 5.238], [3.59, 7.981, 7.477], [2.033, 2.527, 8.232], [1.139, 10.093, 6.993], [6.568, 5.292, 7.78]], "O": [[8.269, 9.478, 7.036], [3.327, 1.141, 8.93], [3.015, 3.485, 1.13], [7.767, 0.002, 4.531], [5.434, 9.899, 3.58], [7.091, 6.937, 6.621], [3.603, 5.654, 4.404], [9.908, 2.629, 5.235], [5.256, 8.759, 0.626], [0.553, 4.837, 5.146], [10.322, 0.153, 6.379], [4.158, 5.856, 0.219], [2.713, 6.066, 7.21], [6.528, 5.198, 9.805], [2.885, 4.022, 9.258], [8.887, 5.438, 4.998], [1.526, 1.282, 6.709], [5.969, 0.792, 8.807], [1.654, 8.353, 7.843], [7.042, 8.087, 9.194], [5.83, 4.2, 1.56], [8.025, 9.045, 2.151], [0.652, 2.12, 9.694], [0.016, 8.781, 5.763], [10.355, 6.344, 6.921], [0.235, 4.663, 10.577], [1.511, 2.317, 3.609], [1.998, 5.641, 1.928], [7.851, 0.822, 1.863], [5.439, 9.498, 7.069], [9.95, 7.182, 0.759], [8.533, 4.256, 7.916], [0.233, 9.368, 1.741], [5.785, 3.842, 6.665], [2.161, 8.439, 2.893], [5.033, 6.508, 8.154], [0.515, 10.409, 8.984], [3.083, 3.401, 6.267], [10.643, 6.649, 3.178], [4.366, 7.098, 2.674], [10.537, 1.134, 0.934], [1.611, 7.163, 10.729], [1.669, 7.0, 4.985], [8.526, 3.734, 10.826], [7.004, 6.834, 0.867], [0.264, 3.724, 7.746], [9.119, 1.599, 9.201], [6.489, 2.402, 4.48], [4.152, 8.55, 9.311], [1.996, 10.47, 4.801], [3.899, 8.297, 5.332], [2.31, 0.162, 2.057], [9.38, 10.098, 10.786], [4.15, 3.462, 3.607], [10.597, 10.85, 3.681], [4.213, 1.104, 4.121], [5.033, 1.242, 1.61], [4.852, 1.081, 6.389], [8.988, 7.935, 4.562], [8.52, 5.111, 2.155], [6.902, 6.904, 3.543], [3.197, 10.187, 7.149]], "Ta": [[4.808, 2.723, 5.291], [2.37, 5.124, 5.723], [7.312, 4.917, 0.724], [10.754, 6.956, 5.188], [10.415, 0.581, 10.07]]}}, "run_times": ["melt and quench on the learned potential PET-MAD-S 1.6 (with VASP's single points, to correct its pressure), 6 runs (96 to 102 atoms): 6,285 to 9,262 s each on 4 vCPUs (AMD EPYC).", "r²SCAN+rVV10 relaxation in VASP, 6 runs (96 to 102 atoms): 331 to 1,848 s each on 16 vCPUs (AMD EPYC, Intel Xeon).", "r²SCAN response to a field in VASP, 4 runs (96 to 102 atoms): 1,031 to 2,199 s each on 16 vCPUs (AMD EPYC, Intel Xeon).", "r²SCAN+rVV10 force constants in VASP, 4 runs (96 to 102 atoms): 331 to 863 s each on 16 vCPUs (AMD EPYC).", "r²SCAN+rVV10 elastic constants in VASP, 6 runs (96 to 102 atoms): 909 to 2,317 s each on 16 vCPUs (AMD EPYC, Intel Xeon).", "HSE06 levels in VASP, 4 runs (96 to 102 atoms): 159 to 430 s each on 16 vCPUs (AMD EPYC, Intel Xeon).", "r²SCAN optical spectrum in VASP, 4 runs (96 to 102 atoms): 336 to 845 s each on 16 vCPUs (AMD EPYC)."]}